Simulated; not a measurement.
{"formula": "Y2CoGa", "space_group": "P2_1/m", "property": "Bader charges", "method": {"name": "r²SCAN, with Bader's analysis of the density", "program": "our DFT code", "known_error": "In our tests on over 100 crystals, our DFT code's and VASP's mean charges of an element differed by 0.01 e in the median, and by about 0.3 e at most, in perchlorates, where our DFT code's match a calculation with all the electrons."}, "notes": ["A Bader charge is not an oxidation state: in a salt it's usually smaller, and in an alloy it also counts how the atoms share the space.", "Our own script averages the atoms' charges, and gives any maximum of the density on a bond between two like atoms of a non-metal or metalloid to those atoms.", "Electrons between the atoms, as in an electride, count as an atom's unless the density has a maximum there.", "The remaining notes are on the crystal's structure and ground state.", "r²SCAN puts the magnetic metals Cr, Fe and Co too low in energy beside many of their compounds, so one that has been made can seem unstable, most of all where that element is among its competing phases.", "r²SCAN can give a metal moments that are too large, or that the real one lacks, and can choose the wrong order."], "structure": {"cell": {"a": 5.969, "b": 3.744, "c": 8.479, "beta": 109.87}, "sites": [["Y", "2e", 0.2008, 0.25, 0.4111], ["Y", "2e", 0.7324, 0.25, 0.9418], ["Co", "2e", 0.1241, 0.25, 0.7892], ["Ga", "2e", 0.653, 0.25, 0.2844]], "relaxed_in": "r²SCAN", "starting_structure": "a calculated one from the Alexandria database"}, "values": {"mean_charges_e": {"Y": 1.47, "Co": -1.54, "Ga": -1.41}, "mean_basin_volumes_Å3": {"Y": 17.9, "Co": 25.1, "Ga": 28.3}}, "ground_state": {"method": "r²SCAN", "program": "our DFT code", "energy_above_hull_meV_per_atom": 113, "magnetic_order": "antiferromagnetic"}, "run_times": {"this_property": ["Our DFT code, r²SCAN single point with Bader charges (16 atoms, 270 k-points, spin-polarised): 2.9 min on 16 vCPUs (AMD EPYC)."]}}